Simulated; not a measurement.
{"step": "MoONCl* + H* → MoON* + HCl*", "face": "β-Mo₂N(001)", "about": "Part of a network of reactions for the thermal atomic layer deposition of Mo2N on itself. In rev-vdW-DF2 it had the lowest surface energy of 12 endings with the film's own formula, of 8 low-index faces that aren't polar, each in its smallest cell. In rev-vdW-DF2's tests of this slab with Cl, CO and an adatom, a finer k-mesh than the energies' moved an energy of adsorption by up to 0.03 eV (1.3%), a wider cell (where the site was the same) by 0.01 eV (0.4%), and more held layers by 0.01 eV (0.6%), where the percentages are of those energies' mean size. In rev-vdW-DF2 3.5% of the bulk crystal's phonon modes are imaginary, down to 125i cm⁻¹, so it may distort, though this slab didn't. By that functional's static energies this ending would take up more N wherever the film is stable, so a lone fragment here binds to a face that would probably be partly covered. Vibrations are taken on a rigid slab, so by the reduced mass the stretch of a bond to one of its N, other than H's, can be a quarter or more too low. The film is taken to be this form of the crystal, though it may grow in another, or be amorphous.", "method": "Plane-wave PAW DFT in our DFT code. rev-vdW-DF2 made the structures and vibrations, from starts that learned potentials proposed, and r²SCAN+rVV10, optB88-vdW and RPBE are single points on those structures. optB88-vdW is close kin to rev-vdW-DF2, so their agreement shows little, and RPBE has no dispersion, so it binds large fragments too weakly. A star marks what is adsorbed. Each fragment is alone in its cell on a clean face, where a film that grows is crowded and rough. Energies are electronic, with no zero-point energy unless they say so. The slab is Mo72N36, with its lowest 72 atoms held, in a cell of 1.08 nm² by 27.5 Å, with a dipole correction. Its k-mesh is 2×2 shifted for structures and 3×3 shifted for energies, which are extrapolated from a Gaussian smearing of 0.2 eV. Each energy had a search for lower electronic states. rev-vdW-DF2's also tested for a magnet, and the other methods have spin only where it found one. Wavenumbers are with the slab held still, so by the reduced mass the stretch of a bond to one of its atoms is too low, by up to about half where that atom is much the lighter. Reactants and products are each at their lowest found, and apart, from runs that aren't among those timed here. Atoms count as bonded within 1.22 times the sum of their covalent radii plus 0.1 Å, and hollows of different stacking aren't told apart.", "search": "The learned potential PET-MAD began 36 scans and 80 guesses with the bonds half made, and refined the lowest, which it also tried at 24 other places. Another learned potential climbed from 32 copies of the lowest tops. DFT tried 2 of the lowest paths, and a lower one may exist. Moves between sites and conformers are taken to be faster than the step. One calculator jumped between all these structures, which is the likely cause of any warning on its trajectory's energy.", "known_errors": ["Against 15 barriers of small molecules on Ru, Rh, Ir and NiAl, derived from measurements (three are those of functionals that match molecular beams, one of them RPBE), the mean absolute error was 0.41 eV (46% of the mean size) in rev-vdW-DF2, 0.50 (55%) in r²SCAN+rVV10, 0.35 (39%) in optB88-vdW and 0.16 (18%) in RPBE. On average rev-vdW-DF2 put the 7 from the gas 0.56 eV (77%) too low, the 5 splittings on the surface 0.29 eV (31%) too low and the 3 recombinations 0.28 eV (22%) too high. In rev-vdW-DF2, 29 differences between them of over 0.2 eV (0.87 on average) were 58% off, and 86% had the right sign. So rev-vdW-DF2 missed our pass mark (0.2 eV and 25%, with differences under 50% off and 85% right in sign). RPBE met it. Trends between faces are barely tested. No measured case had a halogen, a precursor or a large ligand, or was on Mo or a silicide.", "In all 26 whole reactions that were checked against tabulated enthalpies (of metal halides, carbonyls and RuO₄), all four methods put the way from the gaseous precursor to the film too far uphill, by a mean 1.6 to 1.9 eV a molecule (47% to 57% of the mean size). Their spread doesn't show this error, and how it's shared among the steps is unknown.", "A random 162 steps were searched again on PET-MAD alone, about three times as hard and from another seed. In rev-vdW-DF2 its top was over 0.1 eV lower (about 14% of a typical barrier) in 24, and that much higher in 11. Only 10 of the lower ones were converged saddles that lead to the products, and those were at most 0.5 eV lower.", "As a test of the program alone, VASP made r²SCAN+rVV10 single points on the same structures for 1099 steps of smaller fragments without spin. Its barriers differed from our DFT code's by a mean 0.004 eV (0.6% of their mean size), and by at most 0.03."], "outcome": "On the lowest proposed path DFT couldn't converge this step's saddle, so the barrier is only an estimate, which may be too high or too low. The top is no stationary point: DFT relaxed it with its reacting coordinates held where PET-MAD's path was highest, and with springs on any other bond within the adsorbate that was about to part. ", "reaction_energy_eV": {"rev-vdW-DF2": 2.32, "r²SCAN+rVV10": 2.44, "optB88-vdW": 2.3, "RPBE": 2.43, "range": "0.14 eV, 6% of their mean size (0.14 eV without RPBE)", "signs": "agree"}, "in_rev-vdW-DF2": {"apart": {"MoONCl*": "Mo to 4 Mo; N to 2 Mo; O to 1 Mo", "H*": "H to 4 Mo", "MoON*": "Mo to 4 Mo; N to 2 Mo; O to 1 Mo", "HCl*": "Cl to 1 Mo"}, "at_the_top": {"bonds_to_the_slab_Å": {"Mo1–Mo(s)": [2.72, 2.73, 2.82, 3.06], "Cl2–Mo(s)": [2.62], "N3–Mo(s)": [2.01], "O4–Mo(s)": [1.95]}, "own_bonds_Å": {"Mo1–N3": 1.75, "Mo1–O4": 1.89, "Cl2–H5": 1.4}, "bader_charge_e": -1.06, "bader_charges_e": {"Mo1": 1.06, "Cl2": -0.36, "N3": -0.97, "O4": -0.98, "H5": 0.2}, "work_function_eV": {"clean": 4.15, "with_it": 4.46}, "d_band_centre_of_the_bonded_atoms_when_clean_eV": -0.29, "largest_move_of_a_slab_atom_Å": 0.17, "wavenumbers_cm-1": "48i 52 104 115 147 173 206 227 305 417 422 471 633 824 1430", "structure_Å": "Mo1 0.00 0.00 1.73; Cl2 2.24 -4.05 2.19; N3 -1.13 -1.34 1.77; O4 -1.07 1.55 1.81; H5 2.19 -2.74 1.71; Mo(s) 1.67 1.56 -0.30; Mo(s) -1.27 -1.41 -0.23; Mo(s) -1.23 1.56 -0.14; Mo(s) 1.64 -1.25 -0.20; Mo(s) 1.72 -4.40 -0.35"}}, "run_times": ["a search for a fragment's poses with the learned potential PET-MAD (112 atoms): 775 s on 16 vCPUs (AMD EPYC).", "a search for a step's saddles with the learned potential PET-MAD (113 atoms): 3,244 s on 16 vCPUs (Intel Xeon).", "rev-vdW-DF2 search for a saddle and its ends in our DFT code, with the learned potential PET-MAD choosing the steps (113 atoms): 2,903 s on 16 vCPUs (AMD EPYC).", "rev-vdW-DF2 relaxation of a slab in our DFT code (108 atoms): 56 s on 16 vCPUs (AMD EPYC).", "rev-vdW-DF2 single point on a slab in our DFT code, with a search for lower electronic states, 3 runs (108 to 113 atoms): 31 to 1,487 s each on 16 vCPUs (AMD EPYC, Intel Xeon).", "r²SCAN+rVV10 single point on a slab in our DFT code, with a search for lower electronic states, 2 runs (108 to 113 atoms): 227 to 279 s each on 16 vCPUs (AMD EPYC).", "optB88-vdW single point on a slab in our DFT code, with a search for lower electronic states, 2 runs (108 to 113 atoms): 78 to 95 s each on 16 vCPUs (AMD EPYC, Intel Xeon).", "RPBE single point on a slab in our DFT code, with a search for lower electronic states, 2 runs (108 to 113 atoms): 86 to 122 s each on 16 vCPUs (Intel Xeon).", "searches for saddles and their ends with a learned potential, and not DFT (113 atoms): 29 s on one shared H100.", "rev-vdW-DF2 force constants of an adsorbate by finite differences in our DFT code (113 atoms): 1,297 s on 16 vCPUs (Intel Xeon)."]}